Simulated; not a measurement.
{"material": "LaRh₃ on AlGaN₂(0001)", "family": "contacts to nitride semiconductors", "design": {"semiconductor": "AlGaN2", "face": "(0001)", "contact": "LaRh3"}, "name": "LaRh₃ on AlGaN₂(0001)", "semiconductor": "AlGaN2", "semiconductor_face": "(0001)", "contact": "LaRh3", "contact_structure": "relaxed from COD 1539391", "contact_space_group": "R-3m", "spin": "none, so any magnetic order is left out", "terminating_element": null, "segregated_element": null, "method": "Periodic cells of alternating semiconductor and contact, each with two interfaces and its own orientation of the contact, which takes the strain. The learned potential PET-MAD chose each cell's endings and arrangement. Our DFT code then relaxed all but the semiconductor's middle in r²SCAN (PAW, 480 eV). A barrier joins r²SCAN's Fermi level to the bulk's HSE06 band edges through the electrostatic potential in that middle, with spin–orbit coupling in the valence edge. It is the named face's, and the interface energy is the mean of that face's and the opposite one's. The interface energy is against the bulk semiconductor and the strained contact, whose strain energy is the learned potential's, at the chemical potentials given, which are in the middle of any range that is left free, and against the pure element for any added atoms. That with no reservoir has each cell at the potentials that favour it least, of those that the two crystals allow with the difference between the two mixed elements held as given. A relaxation has settled once its forces are under 0.12 eV/Å and the next step promises under 0.03 eV, or once they are under 0.35 eV/Å and two steps have gained under 0.03 eV.", "check_against_measurements": {"summary": "This method failed its comparison with measurements on such contacts. Against published electron barriers of 13 contacts on GaN and AlN, it was 1.16 eV off (root mean square), though studies of n-type and p-type layers differ by more than that among themselves. Within one study, the difference between two contacts was 1.00 eV off, which is worse than the 0.42 eV of predicting none. AlGaN₂, BN, most compounds and interface energies are unchecked. That comparison came before the search was made to favour stoichiometric faces, and a rerun of most of its cases was still worse than predicting none. The calculated gaps of GaN and AlN are 3.15 and 5.61 eV, against a measured 3.43 (Liu et al., MRS Proceedings) and 6.02 (Physical Review B 82, 075208, 2010). So these values are this method's, and aren't known to be a real contact's.", "properties": {}}, "notes": ["across this face the ordered alloy is a stack of pure planes, and each face is tried with only three of its four endings, so which parent compound's layer the contact meets, and a surplus of up to a plane, needn't be a preference", "on this polar face the barrier is rough, as the potential's slope in the semiconductor's middle is followed in a straight line to the face", "every interface is clean and at 0 K; the search lets the outer 3 to 4 Å of each crystal mix, which for a reactive metal can take up most or all of the contact, as that may be only 11 Å thick", "the search is short and can miss the lowest arrangement, and the barriers have no image lowering or band bending", "the k-mesh is shifted to leave out the zone's centre, so states at a band's very edge aren't sampled; a negative barrier means that the Fermi level lies in the band, and its size is rough", "VASP supplied the band edges' small steps from the k-mesh to the true extrema, and the spin–orbit shift", "the two mixed elements' chemical potentials differ as the energies of formation of AlN and GaN do, or as nearly as the contact allows", "in choosing the cells, any more or less N than a stoichiometric face has was priced at whichever end of the semiconductor's range of chemical potentials favours it least", "AlGaN₂ is an ordered crystal, which stands for the alloy with equal parts", "the search could add or remove outer atoms, so the element that meets the contact needn't be the one that usually ends this face"], "electron_barrier_eV": 1.62, "hole_barrier_eV": 2.56, "hse06_band_gap_eV": 4.18, "interface_energy_J_per_m2": 1.14, "interface_energy_with_no_reservoir_J_per_m2": 1.66, "values_are": "means over the cells", "cells_without_a_result": 0, "barrier_standard_error_eV": 0.3, "barrier_standard_error_is": "from these cells' scatter", "chemical_potentials_against_the_elements_eV": {"Al": -2.6, "Ga": -0.65, "N": -0.65, "La": -1.1, "Rh": -0.37}, "cells": [{"contact_face": "(0001)", "contact_strains_percent": [2.5, 2.5], "area_angstrom2": 25.7, "formula": "Al12Ga15La8N27Rh19", "electron_barrier_eV": 1.92, "hole_barrier_eV": 2.27, "interface_energy_J_per_m2": 1.06, "rough_electron_barrier_at_the_opposite_face_eV": 1.67, "k_mesh": [6, 6, 1], "largest_force_eV_per_angstrom": 0.048, "relaxation_settled": true, "thickest_mixed_layer_angstrom": 0.0, "contact_atoms": 27, "contact_atoms_over_3.6_angstrom_from_the_semiconductors": 21, "structure_from_the_learned_potential": {"lattice_angstrom": [[0.0, 5.448, 0.0], [-4.718, -2.724, 0.0], [0.352, 2.03, 42.721]], "species": ["Rh", "Rh", "Rh", "La", "Rh", "La", "N", "N", "N", "Ga", "Ga", "Ga", "N", "N", "N", "Al", "Al", "Al", "N", "N", "N", "Ga", "Ga", "Ga", "N", "N", "N", "Al", "Al", "Al", "N", "N", "N", "Ga", "Ga", "Ga", "N", "N", "N", "Al", "Al", "Al", "N", "N", "N", "Ga", "Ga", "Ga", "N", "N", "N", "Al", "Al", "Al", "N", "N", "N", "Ga", "Ga", "Ga", "Rh", "Rh", "La", "Rh", "Rh", "Rh", "La", "Rh", "La", "Rh", "Rh", "Rh", "Rh", "La", "Rh", "Rh", "Rh", "Rh", "La", "Rh", "La"], "cartesian_positions_angstrom": [[-1.2, 2.021, -14.943], [-1.174, -0.617, -14.916], [-3.52, 0.694, -14.808], [-3.416, 3.464, -13.02], [-0.547, 3.354, -12.753], [-1.758, 0.733, -12.315], [-1.58, 2.722, -10.646], [-0.016, 0.016, -10.603], [-3.135, -0.022, -10.512], [0.006, 1.831, -9.856], [-3.2, 1.832, -9.849], [-1.558, 4.49, -9.819], [-3.145, 1.825, -7.914], [-0.006, 1.818, -7.907], [-1.564, 4.528, -7.89], [-3.146, 0.0, -7.322], [0.0, 0.006, -7.307], [-1.571, 2.718, -7.3], [-3.147, 0.002, -5.44], [0.0, 0.001, -5.431], [-1.575, 2.723, -5.427], [-4.717, -0.906, -4.752], [-1.574, 4.542, -4.753], [-3.147, 1.815, -4.75], [-4.718, -0.908, -2.798], [-1.573, 4.54, -2.798], [-3.145, 1.816, -2.798], [-3.145, 0.0, -2.226], [0.0, 0.0, -2.226], [-1.573, 2.724, -2.226], [-3.145, 0.0, -0.334], [0.0, 0.0, -0.334], [-1.573, 2.724, -0.334], [-4.718, -0.908, 0.334], [-1.573, 4.54, 0.334], [-3.145, 1.816, 0.334], [-4.718, -0.908, 2.3], [-1.573, 4.54, 2.3], [-3.145, 1.816, 2.3], [-3.145, 0.0, 2.872], [0.0, 0.0, 2.872], [-1.573, 2.724, 2.872], [-3.147, 0.001, 4.779], [-0.001, 0.001, 4.762], [-1.574, 2.725, 4.775], [-4.721, -0.916, 5.423], [-1.565, 4.544, 5.423], [-3.153, 1.823, 5.423], [-0.003, 1.802, 7.4], [-1.558, -0.903, 7.401], [-3.157, 1.827, 7.4], [-3.145, 0.001, 7.91], [-1.573, 2.724, 7.931], [0.0, 0.001, 8.015], [-3.147, 0.001, 9.787], [-1.573, 2.722, 9.823], [-0.002, 0.0, 9.993], [-1.649, -0.935, 10.547], [-3.088, 1.766, 10.553], [-4.704, -0.83, 10.554], [-1.589, 2.73, 12.508], [-3.149, -0.015, 12.563], [-0.011, 5.444, 13.058], [-2.352, 4.067, 14.769], [-2.356, 1.381, 14.769], [-0.028, 2.717, 14.768], [-0.008, 0.006, 16.4], [-3.153, 0.001, 16.951], [-1.58, 2.728, 17.745], [-3.932, -1.355, 19.192], [-1.576, 0.003, 19.185], [-3.929, 1.366, 19.192], [-0.01, 0.0, 21.303], [-1.576, 2.726, 21.288], [-3.139, 0.006, 21.328], [-3.941, -1.359, 23.434], [-1.572, 0.002, 23.444], [-3.942, 1.365, 23.44], [-1.595, 2.728, 24.806], [-0.007, 0.003, 25.67], [-3.177, 0.004, 26.236]]}, "structure_relaxed_in_r2scan": {"lattice_angstrom": [[0.0, 5.448, 0.0], [-4.718, -2.724, 0.0], [0.36, 2.1, 42.89]], "species": ["Rh", "Rh", "Rh", "La", "Rh", "La", "N", "N", "N", "Ga", "Ga", "Ga", "N", "N", "N", "Al", "Al", "Al", "N", "N", "N", "Ga", "Ga", "Ga", "N", "N", "N", "Al", "Al", "Al", "N", "N", "N", "Ga", "Ga", "Ga", "N", "N", "N", "Al", "Al", "Al", "N", "N", "N", "Ga", "Ga", "Ga", "N", "N", "N", "Al", "Al", "Al", "N", "N", "N", "Ga", "Ga", "Ga", "Rh", "Rh", "La", "Rh", "Rh", "Rh", "La", "Rh", "La", "Rh", "Rh", "Rh", "Rh", "La", "Rh", "Rh", "Rh", "Rh", "La", "Rh", "La"], "cartesian_positions_angstrom": [[-1.243, 2.065, -15.06], [-1.233, -0.682, -15.037], [-3.651, 0.661, -14.776], [-3.585, 3.405, -13.244], [-0.865, 3.294, -12.714], [-1.908, 0.673, -12.364], [-1.575, 2.707, -10.592], [-0.02, 0.015, -10.615], [-3.136, -0.009, -10.442], [0.001, 1.815, -9.875], [-3.198, 1.85, -9.847], [-1.55, 4.491, -9.83], [-3.144, 1.831, -7.893], [-0.006, 1.811, -7.892], [-1.557, 4.531, -7.878], [-3.146, -0.001, -7.339], [0.002, 0.006, -7.305], [-1.566, 2.72, -7.306], [-3.143, 0.001, -5.436], [0.003, 0.0, -5.416], [-1.571, 2.723, -5.417], [-4.713, -0.906, -4.759], [-1.574, 4.542, -4.76], [-3.143, 1.813, -4.758], [-4.718, -0.908, -2.798], [-1.573, 4.54, -2.798], [-3.145, 1.816, -2.798], [-3.145, 0.0, -2.226], [0.0, 0.0, -2.226], [-1.573, 2.724, -2.226], [-3.145, 0.0, -0.334], [0.0, 0.0, -0.334], [-1.573, 2.724, -0.334], [-4.718, -0.908, 0.334], [-1.573, 4.54, 0.334], [-3.145, 1.816, 0.334], [-4.718, -0.908, 2.3], [-1.573, 4.54, 2.3], [-3.145, 1.816, 2.3], [-3.145, 0.0, 2.872], [0.0, 0.0, 2.872], [-1.573, 2.724, 2.872], [-3.145, -0.001, 4.771], [-0.0, -0.0, 4.752], [-1.572, 2.723, 4.77], [-4.718, -0.921, 5.43], [-1.562, 4.544, 5.43], [-3.156, 1.822, 5.429], [0.0, 1.794, 7.391], [-1.555, -0.901, 7.392], [-3.163, 1.826, 7.388], [-3.145, 0.001, 7.92], [-1.573, 2.72, 7.928], [0.001, -0.002, 8.054], [-3.143, 0.004, 9.778], [-1.577, 2.715, 9.789], [-0.001, 0.0, 10.032], [-1.665, -0.956, 10.579], [-3.063, 1.758, 10.604], [-4.71, -0.805, 10.588], [-1.562, 2.796, 12.554], [-3.192, -0.032, 12.604], [-0.018, 5.452, 13.091], [-2.368, 4.044, 14.818], [-2.354, 1.366, 14.832], [-0.047, 2.735, 14.811], [-0.012, -0.003, 16.449], [-3.174, -0.022, 16.956], [-1.586, 2.718, 17.766], [-3.924, -1.335, 19.287], [-1.587, 0.003, 19.22], [-3.923, 1.358, 19.228], [-0.046, -0.056, 21.32], [-1.57, 2.734, 21.365], [-3.087, 0.09, 21.394], [-3.944, -1.372, 23.436], [-1.557, 0.009, 23.513], [-3.948, 1.386, 23.497], [-1.594, 2.742, 24.936], [0.016, 0.033, 25.724], [-3.192, 0.033, 26.304]]}}, {"contact_face": "(01-12)", "contact_strains_percent": [2.5, 0.7], "area_angstrom2": 51.4, "formula": "Al24Ga30La12N54Rh28", "electron_barrier_eV": 1.32, "hole_barrier_eV": 2.86, "interface_energy_J_per_m2": 1.22, "rough_electron_barrier_at_the_opposite_face_eV": 2.03, "k_mesh": [6, 4, 1], "largest_force_eV_per_angstrom": 0.048, "relaxation_settled": true, "thickest_mixed_layer_angstrom": 0.0, "contact_atoms": 40, "contact_atoms_over_3.6_angstrom_from_the_semiconductors": 29, "structure_from_the_learned_potential": {"lattice_angstrom": [[0.0, 5.448, 0.0], [-9.436, 0.0, 0.0], [3.536, -0.902, 38.114]], "species": ["La", "Rh", "Rh", "Rh", "Rh", "Rh", "Rh", "Rh", "Rh", "La", "La", "La", "La", "N", "N", "N", "N", "N", "N", "Ga", "Ga", "Ga", "Ga", "Ga", "Ga", "N", "N", "N", "N", "N", "N", "Al", "Al", "Al", "Al", "Al", "Al", "N", "N", "N", "N", "N", "N", "Ga", "Ga", "Ga", "Ga", "Ga", "Ga", "N", "N", "N", "N", "N", "N", "Al", "Al", "Al", "Al", "Al", "Al", "N", "N", "N", "N", "N", "N", "Ga", "Ga", "Ga", "Ga", "Ga", "Ga", "N", "N", "N", "N", "N", "N", "Al", "Al", "Al", "Al", "Al", "Al", "N", "N", "N", "N", "N", "N", "Ga", "Ga", "Ga", "Ga", "Ga", "Ga", "Al", "N", "N", "N", "N", "N", "N", "Al", "Al", "Al", "Al", "Al", "N", "Ga", "N", "N", "Ga", "N", "N", "Ga", "Ga", "N", "Ga", "Ga", "Rh", "La", "Rh", "La", "Rh", "Rh", "Rh", "Rh", "Rh", "Rh", "La", "Rh", "La", "Rh", "Rh", "La", "Rh", "Rh", "Rh", "Rh", "Rh", "Rh", "La", "Rh", "La", "Rh", "Rh"], "cartesian_positions_angstrom": [[-1.651, 1.123, -16.324], [-5.831, 3.829, -16.075], [-8.199, 2.515, -15.867], [-8.193, 5.164, -15.839], [-4.084, 5.21, -14.701], [-4.076, 2.465, -14.688], [-0.74, 3.842, -14.732], [-6.36, 1.124, -14.691], [-1.942, 1.1, -13.691], [-6.737, 3.797, -13.386], [-9.051, 1.148, -12.795], [-2.374, 3.816, -12.513], [-4.714, 0.993, -12.22], [-7.884, 2.697, -10.72], [-6.285, 5.421, -10.634], [-0.022, 0.033, -10.584], [-4.699, 2.705, -10.561], [-3.154, 5.424, -10.508], [-1.557, 2.763, -10.459], [-7.887, 4.518, -9.981], [-6.374, 1.823, -9.878], [-9.427, 1.848, -9.834], [-4.739, 4.49, -9.822], [-3.087, 1.814, -9.791], [-1.525, 4.592, -9.768], [-7.864, 4.531, -7.964], [-6.303, 1.814, -7.929], [-9.424, 1.819, -7.887], [-4.726, 4.53, -7.886], [-3.143, 1.813, -7.862], [-1.567, 4.553, -7.844], [-6.308, 5.441, -7.343], [-9.412, 0.001, -7.316], [-7.861, 2.737, -7.325], [-4.728, 2.714, -7.314], [-1.563, 2.726, -7.298], [-3.154, 5.443, -7.293], [-6.298, 5.449, -5.448], [-7.86, 2.73, -5.437], [-3.151, 5.446, -5.415], [-4.726, 2.721, -5.43], [0.008, 0.002, -5.428], [-1.571, 2.722, -5.418], [-7.861, 4.541, -4.756], [-9.431, 1.818, -4.757], [-4.727, 4.539, -4.76], [-6.295, 1.813, -4.76], [-1.569, 4.543, -4.757], [-3.149, 1.817, -4.755], [-7.864, 4.54, -2.798], [-9.436, 1.816, -2.798], [-4.718, 4.54, -2.798], [-6.291, 1.816, -2.798], [-1.573, 4.54, -2.798], [-3.145, 1.816, -2.798], [-6.291, 5.448, -2.226], [-7.864, 2.724, -2.226], [-3.145, 5.448, -2.226], [-4.718, 2.724, -2.226], [0.0, 0.0, -2.226], [-1.573, 2.724, -2.226], [-6.291, 5.448, -0.334], [-7.864, 2.724, -0.334], [-3.145, 5.448, -0.334], [-4.718, 2.724, -0.334], [0.0, 0.0, -0.334], [-1.573, 2.724, -0.334], [-7.864, 4.54, 0.334], [-9.436, 1.816, 0.334], [-4.718, 4.54, 0.334], [-6.291, 1.816, 0.334], [-1.573, 4.54, 0.334], [-3.145, 1.816, 0.334], [-7.864, 4.54, 2.3], [-9.436, 1.816, 2.3], [-4.718, 4.54, 2.3], [-6.291, 1.816, 2.3], [-1.573, 4.54, 2.3], [-3.145, 1.816, 2.3], [-6.291, 5.448, 2.872], [-7.864, 2.724, 2.872], [-3.145, 5.448, 2.872], [-4.718, 2.724, 2.872], [0.0, 0.0, 2.872], [-1.573, 2.724, 2.872], [-6.301, 5.436, 4.781], [-7.874, 2.736, 4.791], [-3.14, 5.449, 4.763], [-4.71, 2.724, 4.773], [0.001, -0.005, 4.788], [-1.575, 2.732, 4.77], [-7.872, 4.548, 5.44], [-9.454, 1.815, 5.413], [-4.706, 4.547, 5.409], [-6.289, 1.814, 5.382], [-1.581, 4.542, 5.436], [-3.132, 1.808, 5.425], [-0.097, 5.502, 8.018], [-6.287, 1.805, 7.331], [-1.585, 4.549, 7.412], [-3.12, 1.801, 7.395], [-4.699, 4.553, 7.375], [-0.025, 1.81, 7.375], [-7.875, 4.549, 7.57], [-4.711, 2.721, 7.862], [-7.869, 2.623, 7.907], [-1.564, 2.746, 7.977], [-6.21, 0.042, 7.952], [-3.143, -0.008, 8.015], [-4.725, 2.676, 9.695], [-7.867, 4.487, 9.817], [-7.869, 2.622, 9.804], [-1.531, 2.766, 9.858], [-0.031, 1.95, 10.763], [-3.153, -0.019, 9.955], [-6.249, 0.016, 9.915], [-3.127, 1.842, 10.409], [-4.725, 4.372, 10.581], [-9.472, 5.491, 10.006], [-6.241, 1.895, 10.612], [-1.617, 4.513, 10.815], [-3.344, 3.115, 12.512], [-7.981, -0.087, 12.639], [-5.83, 2.88, 12.888], [-4.322, 0.362, 13.366], [-1.255, 4.294, 13.459], [-1.379, 1.576, 13.411], [-8.533, 2.734, 13.325], [-6.788, 4.238, 14.983], [-6.73, 1.55, 14.955], [-9.101, 0.297, 15.103], [-3.544, 3.003, 15.385], [-2.224, 0.245, 15.573], [-0.091, 2.98, 16.388], [-4.849, 0.209, 16.369], [-7.447, 0.208, 17.157], [-6.136, 2.926, 17.601], [-0.629, 0.239, 17.704], [-2.938, 4.327, 17.86], [-2.965, 1.561, 17.847], [-8.38, 4.285, 19.214], [-8.362, 1.597, 19.213], [-1.231, 2.921, 19.296], [-5.112, 0.211, 19.507], [-3.842, 2.938, 19.975], [-1.618, 0.202, 20.561], [-6.467, 2.943, 20.678], [-9.095, 2.934, 21.386]]}, "structure_relaxed_in_r2scan": {"lattice_angstrom": [[0.0, 5.448, 0.0], [-9.436, 0.0, 0.0], [3.567, -0.88, 38.177]], "species": ["La", "Rh", "Rh", "Rh", "Rh", "Rh", "Rh", "Rh", "Rh", "La", "La", "La", "La", "N", "N", "N", "N", "N", "N", "Ga", "Ga", "Ga", "Ga", "Ga", "Ga", "N", "N", "N", "N", "N", "N", "Al", "Al", "Al", "Al", "Al", "Al", "N", "N", "N", "N", "N", "N", "Ga", "Ga", "Ga", "Ga", "Ga", "Ga", "N", "N", "N", "N", "N", "N", "Al", "Al", "Al", "Al", "Al", "Al", "N", "N", "N", "N", "N", "N", "Ga", "Ga", "Ga", "Ga", "Ga", "Ga", "N", "N", "N", "N", "N", "N", "Al", "Al", "Al", "Al", "Al", "Al", "N", "N", "N", "N", "N", "N", "Ga", "Ga", "Ga", "Ga", "Ga", "Ga", "Al", "N", "N", "N", "N", "N", "N", "Al", "Al", "Al", "Al", "Al", "N", "Ga", "N", "N", "Ga", "N", "N", "Ga", "Ga", "N", "Ga", "Ga", "Rh", "La", "Rh", "La", "Rh", "Rh", "Rh", "Rh", "Rh", "Rh", "La", "Rh", "La", "Rh", "Rh", "La", "Rh", "Rh", "Rh", "Rh", "Rh", "Rh", "La", "Rh", "La", "Rh", "Rh"], "cartesian_positions_angstrom": [[-1.611, 1.116, -16.418], [-5.798, 3.81, -16.126], [-8.202, 2.51, -15.991], [-8.194, 5.154, -15.958], [-4.083, 5.193, -14.717], [-4.067, 2.474, -14.704], [-0.758, 3.835, -14.77], [-6.438, 1.129, -14.661], [-1.929, 1.098, -13.811], [-6.853, 3.811, -13.466], [-9.108, 1.146, -12.828], [-2.344, 3.823, -12.528], [-4.749, 1.008, -12.264], [-7.877, 2.705, -10.685], [-6.278, 5.429, -10.6], [-0.023, 0.039, -10.572], [-4.697, 2.7, -10.546], [-3.157, 5.426, -10.515], [-1.554, 2.767, -10.455], [-7.884, 4.523, -9.988], [-6.365, 1.826, -9.874], [-9.42, 1.853, -9.84], [-4.735, 4.492, -9.835], [-3.09, 1.809, -9.808], [-1.53, 4.596, -9.773], [-7.867, 4.533, -7.945], [-6.299, 1.814, -7.911], [-9.424, 1.821, -7.877], [-4.723, 4.532, -7.878], [-3.143, 1.813, -7.86], [-1.568, 4.554, -7.84], [-6.307, 5.44, -7.346], [-9.413, 0.003, -7.319], [-7.861, 2.739, -7.326], [-4.726, 2.716, -7.319], [-1.564, 2.725, -7.307], [-3.154, 5.445, -7.299], [-6.295, 5.449, -5.439], [-7.859, 2.729, -5.427], [-3.149, 5.446, -5.409], [-4.722, 2.721, -5.423], [0.008, 0.001, -5.42], [-1.57, 2.723, -5.413], [-7.86, 4.541, -4.761], [-9.43, 1.817, -4.763], [-4.725, 4.539, -4.765], [-6.293, 1.813, -4.765], [-1.568, 4.542, -4.763], [-3.146, 1.817, -4.76], [-7.864, 4.54, -2.798], [-9.436, 1.816, -2.798], [-4.718, 4.54, -2.798], [-6.291, 1.816, -2.798], [-1.573, 4.54, -2.798], [-3.145, 1.816, -2.798], [-6.291, 5.448, -2.226], [-7.864, 2.724, -2.226], [-3.145, 5.448, -2.226], [-4.718, 2.724, -2.226], [0.0, 0.0, -2.226], [-1.573, 2.724, -2.226], [-6.291, 5.448, -0.334], [-7.864, 2.724, -0.334], [-3.145, 5.448, -0.334], [-4.718, 2.724, -0.334], [0.0, 0.0, -0.334], [-1.573, 2.724, -0.334], [-7.864, 4.54, 0.334], [-9.436, 1.816, 0.334], [-4.718, 4.54, 0.334], [-6.291, 1.816, 0.334], [-1.573, 4.54, 0.334], [-3.145, 1.816, 0.334], [-7.864, 4.54, 2.3], [-9.436, 1.816, 2.3], [-4.718, 4.54, 2.3], [-6.291, 1.816, 2.3], [-1.573, 4.54, 2.3], [-3.145, 1.816, 2.3], [-6.291, 5.448, 2.872], [-7.864, 2.724, 2.872], [-3.145, 5.448, 2.872], [-4.718, 2.724, 2.872], [0.0, 0.0, 2.872], [-1.573, 2.724, 2.872], [-6.3, 5.434, 4.769], [-7.87, 2.735, 4.78], [-3.135, 5.446, 4.756], [-4.707, 2.723, 4.766], [0.005, -0.007, 4.777], [-1.569, 2.731, 4.764], [-7.869, 4.546, 5.46], [-9.447, 1.81, 5.422], [-4.704, 4.548, 5.415], [-6.288, 1.81, 5.39], [-1.574, 4.541, 5.446], [-3.127, 1.806, 5.429], [-0.082, 5.494, 8.041], [-6.283, 1.801, 7.328], [-1.579, 4.547, 7.41], [-3.116, 1.802, 7.38], [-4.696, 4.555, 7.366], [-0.016, 1.806, 7.374], [-7.872, 4.548, 7.519], [-4.704, 2.721, 7.871], [-7.862, 2.634, 7.92], [-1.562, 2.739, 7.994], [-6.214, 0.032, 7.973], [-3.139, -0.004, 8.031], [-4.718, 2.674, 9.685], [-7.858, 4.475, 9.907], [-7.861, 2.619, 9.8], [-1.528, 2.754, 9.862], [-0.029, 1.953, 10.783], [-3.146, -0.018, 9.947], [-6.244, 0.006, 9.913], [-3.134, 1.839, 10.468], [-4.71, 4.359, 10.625], [-9.463, 5.482, 10.013], [-6.219, 1.894, 10.627], [-1.626, 4.499, 10.832], [-3.383, 3.144, 12.518], [-7.989, -0.049, 12.713], [-5.906, 2.894, 12.907], [-4.383, 0.419, 13.423], [-1.296, 4.333, 13.447], [-1.422, 1.614, 13.438], [-8.555, 2.725, 13.284], [-6.839, 4.232, 15.026], [-6.81, 1.543, 14.989], [-9.201, 0.293, 15.172], [-3.658, 3.049, 15.37], [-2.281, 0.301, 15.591], [-0.169, 2.968, 16.387], [-4.914, 0.25, 16.406], [-7.517, 0.237, 17.176], [-6.172, 2.95, 17.62], [-0.651, 0.22, 17.737], [-2.97, 4.352, 17.864], [-2.97, 1.593, 17.848], [-8.412, 4.308, 19.253], [-8.419, 1.601, 19.24], [-1.267, 2.962, 19.314], [-5.142, 0.231, 19.452], [-3.805, 2.956, 20.005], [-1.636, 0.226, 20.655], [-6.433, 2.96, 20.607], [-9.069, 2.952, 21.396]]}}], "notes_on_the_results": {"notes": ["the search could add or remove atoms at the chemical potentials given, as if from a reservoir, and the interface energy includes what that gained; had the two crystals been their only source, with pure elements left over or the alloy's proportions shifted, the same cells would give 1.66 J/m², or less if those elements reacted in turn"]}, "run_times": ["structure search with the learned potential PET-MAD, 2 runs (81 to 148 atoms): 403 to 483 s each on 16 vCPUs (AMD EPYC, Intel Xeon).", "r²SCAN relaxation in our DFT code, 2 runs (81 to 148 atoms): 286 to 571 s each on 16 vCPUs (Intel Xeon).", "r²SCAN single point in our DFT code (81 atoms): 687 s on 16 vCPUs (Intel Xeon).", "r²SCAN single point in our DFT code (148 atoms): 180 s on 16 vCPUs (AMD EPYC)."]}